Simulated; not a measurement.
{"formula": "SrCaZnSn", "space_group": "F-43m", "property": "orbital make-up of the electronic states", "method": {"name": "r²SCAN, with Löwdin's projections of the states", "program": "our DFT code", "known_error": "In our tests on 61 crystals, our DFT code and VASP agreed within 0.05 eV on a centre and 1 point on a share nine times in ten, but another choice of orbitals often changes a share by 10 to 60% of itself, and typically moves a centre by 0.1 eV, or by 0.3 for an early metal's d and 0.7 for a metal's p."}, "notes": ["Our DFT code projects the states on free atoms' orbitals, made orthogonal by Löwdin's method, and our own script averages over energy, so counts and shares are approximate.", "A shell's centre is the mean energy of the middle 80% of its filled states, over all its element's atoms, and its marks are the means around their 10% and 90% points. Its count includes its share of the bonds, so a formally empty shell has one too.", "In our tests against measurement (in arXiv:1505.05245 and arXiv:2007.11150), r²SCAN put the d states of Zn and Cd 1.6 to 3.2 eV too high.", "Energies are from the Fermi level, and states are counted down to −17 eV. A shell may have gaps between its marks, so its centre is a mean and needn't be a level. Weight in a distant band can pull a mark far out, and the centre too.", "Densities of states are of both spins, and are converged to about 5%, except beside narrow peaks and in dips. Those at the Fermi level are averaged over about 0.1 eV, so beside a steep edge they take in its tail.", "The rest of the states lies in shells that aren't named, such as most elements' outer s, or in no orbital, as between the atoms. Most metals' empty p shells aren't projected on, so their neighbours' counts and shares take in part of that weight.", "The empty d shells of Sr and Ca are projected on for the shares, and not for the counts.", "The d shells of Sr and Ca are wide enough to take in part of the neighbours' states, so their weight at the Fermi level can be too high.", "These states are calculated without spin–orbit coupling, which would split Sn 5p."], "caution": "The crystal's structure or ground state is in some doubt; see the notes after the results.", "structure": {"cell": {"a": 7.749}, "sites": [["Sr", "4a", 0, 0, 0], ["Ca", "4b", 0.5, 0.5, 0.5], ["Zn", "4c", 0.25, 0.25, 0.25], ["Sn", "4d", 0.75, 0.75, 0.75]], "relaxed_in": "r²SCAN", "starting_structure": "a calculated one from the Alexandria database"}, "values": {"filled_shells": {"Zn 3d": {"electrons_per_atom": 10.0, "centre_eV": -7.59, "lower_mark_eV": -7.6, "upper_mark_eV": -7.5}, "Sn 5s": {"electrons_per_atom": 1.7, "centre_eV": -7.21, "lower_mark_eV": -7.8, "upper_mark_eV": -5.3}, "Sn 5p": {"electrons_per_atom": 4.2, "centre_eV": -1.68, "lower_mark_eV": -3.5, "upper_mark_eV": -0.8}}, "states_at_the_fermi_level_per_eV_per_atom": 0.063, "mean_states_per_eV_per_atom_in_ranges_from_the_fermi_level": {"−1.5 to 0 eV": 0.44, "−0.3 to 0 eV": 0.081, "0 to 0.3 eV": 0.27, "0 to 1.5 eV": 0.56}, "shares_at_the_fermi_level_percent": {"Sr 4d": 31, "Ca 3d": 24, "Sn 5p": 16, "Sn 5s": 1, "the rest": 28}, "states_at_the_fermi_level_per_eV_per_atom_of_its_element": {"Sr 4d": 0.078, "Ca 3d": 0.06, "Zn 3d": 0.0, "Sn 5s": 0.002, "Sn 5p": 0.041}}, "ground_state": {"method": "r²SCAN", "program": "our DFT code", "energy_above_hull_meV_per_atom": 119, "magnetic_order": "none"}, "notes_on_the_results": {"notes": ["Within 1.5 eV of the Fermi level the density of states, per eV and atom and averaged over about 0.1 eV, is highest (0.90) at the lower end of that range. Within 1.5 eV of the Fermi level it is lowest (0.029) at −0.05 eV.", "The remaining notes are on the crystal's structure and ground state.", "The ground state's bands, in r²SCAN, touch or overlap only slightly, and that functional can close a real gap."]}, "run_times": {"this_property": ["Our DFT code, r²SCAN single point with density of states, 2 runs (4 atoms, 8×8×8 k-mesh, 15×15×15 k-mesh for the density of states): 24 s each on 4 vCPUs (AMD EPYC).", "Of these, the runs added for the analysis of the shells (methods run: r²SCAN) used 96 vCPU-seconds.", "Of these, the runs added for the analysis of the Fermi level (methods run: r²SCAN) used 96 vCPU-seconds.", "A calculation may also rest on runs that weren't added for it."]}}